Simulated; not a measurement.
{"property": "core-level binding energies and their shifts (XPS)", "surface": "fluorinated β-Ga₂O₃(010), with 2.9 terminal F and 8.7 bridging F per nm²", "species": "The face's own top atoms, with nothing added.", "structure_from": "r²SCAN+rVV10 in our DFT code relaxed it.", "series": ["Core levels of fluorinated crystalline oxides, changing the oxide", "Core levels of β-Ga₂O₃(010), changing how the surface is ended"], "slab": "The slab was cut from the bulk crystal, with 6 planes, of which the lowest 2 are held. Some of the top layer's O were each exchanged for two F, at places that were sought with the learned potential PET-MAD and ranked in r²SCAN+rVV10. Its back has the same ending, which is held too. Here its cell has 32 F, 48 Ga and 56 O in all, on 1.37 nm². The clean face is metastable, as a rearranged form of a slab of 136 atoms lies about 1.6 eV lower in r²SCAN+rVV10.", "definition": "A binding energy is the energy that takes one electron out of that atom's core shell, with the other electrons relaxed and the nuclei held, as in the main line of an X-ray photoelectron spectrum (XPS). It counts from the clean face's vacuum level, with the substrate's own lines held where they are on the clean face, as spectra are aligned in practice. A measured spectrum counts from the sample's Fermi level, and so lies several eV lower, so it's the distances between the lines here, the substrate's included, that compare with one. A shift is this line less the other, so that a positive one is a higher binding energy. Its initial-state part is the change in the depth of the shell's Kohn–Sham level without a hole, and its final-state part is the rest, which is negative where the hole is better screened. Satellites, multiplets and vibrations are left out.", "method": "Plane-wave PAW DFT in VASP 6.6.1, in r²SCAN, HSE06 and PBEsol, all on that one structure, with a cutoff of 450 eV, real-space projectors, Gaussian smearing of 0.05 eV, the Γ point, and the Coulomb kernel cut off across the vacuum. The PAW files are F, Ga_d and O. Each energy is the difference of two self-consistent total energies, with and without the hole (ΔSCF). The hole is spherical and has no spin, and the rest of the core is frozen. The runs have no spin. The electron leaves the slab. Our own classical correction turns the thin slab, with a hole in every cell, into a thick solid with one hole. It treats the hole as a charge in a layered dielectric (after Komsa and Pasquarello, Phys. Rev. Lett. 110, 095505, 2013), whose permittivity is the slab's own answer to a field in r²SCAN. With a hole the bands' fillings are held, with few or no empty bands, so VASP's warnings of too few bands and of their order are expected. The energy is minimised until a step gains under 3 meV, or for at most 16 steps (twice, if those still gain over 30), in PBEsol from the ground state's orbitals, and then in each other functional from the last one's. That aims at the state which grows out of the ground state, though where the hole pulls an empty level down, electrons can drift into it. Charges are Bader's, from critic2, and count the hole's own. They're only a rough guide to a shift, since a hole makes its atom's basin swell, and the border between two atoms of one element moves easily. A bond here is a distance within about 0.4 Å of the sum of two covalent radii.", "scale": "The calculation gives only differences, so each functional is made to match one measured line of each element, which no shift depends on: F 1s at 694.31 eV in HF gas (as given by Beach, 1985); Ga 2p3/2 at 1116.4 eV from the Fermi level in gallium (as given by the X-Ray Data Booklet), with HSE06 made to match r²SCAN on GaMe3 gas instead; O 1s at 539.9 eV in H2O gas (as given by Ozaki et al., 2016). ", "known_errors": "Our lab check was on OH, water and small molecules on oxides, half of them on TiO₂. r²SCAN missed 14 measured shifts between two lines of one element in one sample by 0.30 eV on average, or 11% of their mean size (HSE06 by 0.31 eV and PBEsol by 0.29 eV), and by 1.1 at most, and had the right sign in 14 of the 14 of 0.2 eV or more. It missed 4 distances between lines of unlike elements by 0.34 eV on average, or 0.16% (HSE06 by 0.26 eV and PBEsol by 0.53 eV), and by 0.5 at most. That met our own marks. It had no case like this one, with such a species on this sort of substrate, so these values' errors may be larger. The scale of Ga is set in a metallic crystal, and carries over to other materials less well. On such scales r²SCAN's binding energies of gases were off from measurements by -0.1 to +0.1 eV for Sn, -1.2 to -0.3 eV for Ti, -1.1 to -0.3 eV for Cr, +0.3 to +0.4 eV for Fe and +0.2 to +0.9 eV for Co (at most 0.3%), and no other element was tested. A distance between such a line and another element's has that error too, and shifts between like compounds should be surer. On the molecules by which we chose the PAW files, r²SCAN's shifts differed on average from those of all-electron PySCF, whose whole core relaxes, by 0.03 eV for F (3%; 8 molecules; 0.01 eV in the final-state part alone), 0.04 eV for Ga (2%; 4 molecules; 0.29 eV in the final-state part alone) and 0.03 eV for O (2%; 8 molecules; 0.05 eV in the final-state part alone). In tests on a few insulators and semiconductors, a line moved by 0.03 eV on average and 0.16 at most with the holes twice as far apart, at the same coverage (21 holes, in PBEsol); by 0.03 eV on average and 0.10 at most with a thicker slab (9 holes, in PBEsol); by 0.01 eV on average and 0.08 at most with a finer k-mesh (15 holes, in PBEsol); by 0.03 eV on average and 0.13 at most with a cutoff of 600 eV and exact projectors (9 holes, in r²SCAN). Between our thin slabs of one compound, the distance of the substrate's own lines from each other varies by up to about 0.4 eV (0.7 in SrTiO₃). A line also depends on its structure: bonds 0.02 Å shorter moved one molecule's Hf 4f by 0.22 eV.", "substrate": {"about": "Its own lines are of a hole on one atom near the clean slab's middle, which is only 5 Å under its outermost atoms, moved by their initial-state shifts to the mean of that element's atoms there.", "binding_energy_eV": {"Ga 2p3/2": {"r²SCAN": 1124.6, "HSE06": 1124.79, "PBEsol": 1124.34}, "O 1s": {"r²SCAN": 537.87, "HSE06": 537.91, "PBEsol": 537.9}}, "standard_deviation_of_those_atoms'_levels_in_r²SCAN_eV": {"Ga": 0.11, "O": 0.19}, "electronic_permittivity_in_the_slab's_middle_in_r²SCAN": 3.7}, "lines": [{"line": "F 1s", "atom": "F1", "which_is": "F bonded to Ga", "atoms_like_it_with_itself": 4, "bond_lengths_ang": {"Ga": [1.74]}, "height_over_the_clean_face's_outermost_heavy_atom_ang": 0.0, "binding_energy_eV": {"r²SCAN": 690.63, "HSE06": 690.61, "PBEsol": 690.63}, "in_r²SCAN": {"bader_charge_without_and_with_the_hole_e": [-0.71, 0.04], "correction_for_the_hole's_images_already_included_eV": 2.38}}, {"line": "Ga 2p3/2", "atom": "Ga2", "which_is": "Ga bonded to 2 O and 3 F", "atoms_like_it_with_itself": 4, "bond_lengths_ang": {"O": [1.85, 1.87], "F": [1.93, 1.94, 1.98]}, "height_over_the_clean_face's_outermost_heavy_atom_ang": -1.2, "binding_energy_eV": {"r²SCAN": 1125.61, "HSE06": 1125.84, "PBEsol": 1125.27}, "shifts": [{"from": "the substrate's own line", "eV": {"r²SCAN": 1.01, "HSE06": 1.05, "PBEsol": 0.94}, "initial-state_part_in_r²SCAN_eV": 0.51, "final-state_part_in_r²SCAN_eV": 0.5}], "in_r²SCAN": {"bader_charge_without_and_with_the_hole_e": [2.06, 2.46], "correction_for_the_hole's_images_already_included_eV": 2.21}}, {"line": "O 1s", "atom": "O3", "which_is": "O bonded to 3 Ga", "atoms_like_it_with_itself": 4, "bond_lengths_ang": {"Ga": [1.87, 1.87, 1.93]}, "height_over_the_clean_face's_outermost_heavy_atom_ang": -1.6, "binding_energy_eV": {"r²SCAN": 537.5, "HSE06": 537.52, "PBEsol": 537.57}, "shifts": [{"from": "the substrate's own line", "eV": {"r²SCAN": -0.37, "HSE06": -0.39, "PBEsol": -0.33}, "initial-state_part_in_r²SCAN_eV": -0.51, "final-state_part_in_r²SCAN_eV": 0.14}], "in_r²SCAN": {"bader_charge_without_and_with_the_hole_e": [-1.27, -0.77], "correction_for_the_hole's_images_already_included_eV": 2.19}}, {"line": "F 1s", "atom": "F4", "which_is": "F bonded to 2 Ga", "atoms_like_it_with_itself": 4, "bond_lengths_ang": {"Ga": [1.94, 1.94]}, "height_over_the_clean_face's_outermost_heavy_atom_ang": -0.2, "binding_energy_eV": {"r²SCAN": 692.26, "HSE06": 692.24, "PBEsol": 692.16}, "in_r²SCAN": {"bader_charge_without_and_with_the_hole_e": [-0.72, 0.0], "correction_for_the_hole's_images_already_included_eV": 2.33}}, {"line": "Ga 2p3/2", "atom": "Ga5", "which_is": "Ga bonded to 2 F and 3 O", "atoms_like_it_with_itself": 4, "bond_lengths_ang": {"F": [1.74, 1.99], "O": [1.87, 1.87, 2.04]}, "height_over_the_clean_face's_outermost_heavy_atom_ang": -1.6, "binding_energy_eV": {"r²SCAN": 1124.67, "HSE06": 1124.85, "PBEsol": 1124.39}, "shifts": [{"from": "the substrate's own line", "eV": {"r²SCAN": 0.07, "HSE06": 0.07, "PBEsol": 0.06}, "initial-state_part_in_r²SCAN_eV": -0.4, "final-state_part_in_r²SCAN_eV": 0.47}], "in_r²SCAN": {"bader_charge_without_and_with_the_hole_e": [2.02, 2.44], "correction_for_the_hole's_images_already_included_eV": 2.2}}, {"line": "Ga 2p3/2", "atom": "Ga6", "which_is": "Ga bonded to 5 O and F", "atoms_like_it_with_itself": 4, "bond_lengths_ang": {"O": [1.9, 1.93, 1.96, 2.0, 2.08], "F": [2.01]}, "height_over_the_clean_face's_outermost_heavy_atom_ang": -2.9, "binding_energy_eV": {"r²SCAN": 1124.67, "HSE06": 1124.87, "PBEsol": 1124.4}, "shifts": [{"from": "the substrate's own line", "eV": {"r²SCAN": 0.07, "HSE06": 0.08, "PBEsol": 0.06}, "initial-state_part_in_r²SCAN_eV": -0.13, "final-state_part_in_r²SCAN_eV": 0.2}], "in_r²SCAN": {"bader_charge_without_and_with_the_hole_e": [2.02, 2.43], "correction_for_the_hole's_images_already_included_eV": 2.1}}, {"line": "Ga 2p3/2", "atom": "Ga7", "which_is": "Ga bonded to 3 O and F", "atoms_like_it_with_itself": 4, "bond_lengths_ang": {"O": [1.8, 1.83, 1.84], "F": [1.83]}, "height_over_the_clean_face's_outermost_heavy_atom_ang": -3.0, "binding_energy_eV": {"r²SCAN": 1124.95, "HSE06": 1125.11, "PBEsol": 1124.68}, "shifts": [{"from": "the substrate's own line", "eV": {"r²SCAN": 0.35, "HSE06": 0.33, "PBEsol": 0.34}, "initial-state_part_in_r²SCAN_eV": 0.22, "final-state_part_in_r²SCAN_eV": 0.13}], "in_r²SCAN": {"bader_charge_without_and_with_the_hole_e": [1.96, 2.37], "correction_for_the_hole's_images_already_included_eV": 2.09}}, {"line": "O 1s", "atom": "O8", "which_is": "O bonded to 4 Ga", "atoms_like_it_with_itself": 4, "bond_lengths_ang": {"Ga": [1.83, 2.0, 2.04, 2.15]}, "height_over_the_clean_face's_outermost_heavy_atom_ang": -2.9, "binding_energy_eV": {"r²SCAN": 538.16, "HSE06": 538.19, "PBEsol": 538.21}, "shifts": [{"from": "the substrate's own line", "eV": {"r²SCAN": 0.29, "HSE06": 0.28, "PBEsol": 0.31}, "initial-state_part_in_r²SCAN_eV": 0.41, "final-state_part_in_r²SCAN_eV": -0.12}], "in_r²SCAN": {"bader_charge_without_and_with_the_hole_e": [-1.29, -0.8], "correction_for_the_hole's_images_already_included_eV": 2.09}}], "agreement_of_the_functionals": {"shifts_whose_sign_they_agree_on": 4, "shifts_whose_sign_they_disagree_on": 0, "other_shifts_within_0.1_eV_of_zero_in_one_or_more": 2, "their_mean_span": "0.04 eV, or 11% of the shifts' mean size"}, "structure": {"about": "In Å, with z along the outward normal. The atoms with lines are numbered, and the slab's nearest atoms follow.", "cell_ang": [[11.595, 0.0, 0.0], [-2.913, 11.854, 0.0], [0.0, 0.0, 21.0]], "atoms": ["F1 0.00 0.00 0.00", "Ga2 3.41 -4.99 -1.22", "O3 -1.00 -6.19 -1.60", "F4 4.78 -4.08 -0.18", "Ga5 -0.76 -0.13 -1.56", "Ga6 3.33 -2.18 -2.89", "Ga7 1.95 0.77 -3.05", "O8 6.06 -7.99 -2.91", "O 0.31 0.02 -3.08", "Ga 7.61 -8.94 -3.05", "O 3.50 -0.18 -2.92", "F 1.98 1.86 -1.57", "O 1.95 1.78 -4.58", "O 3.35 -4.08 -2.83", "O -1.04 -1.98 -1.60", "O 4.80 -6.19 -1.60", "Ga -1.27 -8.04 -1.56", "Ga -2.38 -4.99 -1.22", "Ga 0.43 -6.00 -2.89", "F 1.99 -6.22 -1.64", "O 4.76 -1.98 -1.60", "Ga 6.14 -3.18 -1.22", "O 2.06 -2.13 -4.37", "F 1.88 -4.08 -0.37", "F -1.13 1.82 -1.57", "Ga 6.23 -6.00 -2.89", "F 1.78 -1.95 -1.64", "O -2.30 -0.18 -2.91", "Ga 4.52 -8.04 -1.56", "O 4.68 -2.00 -4.46", "Ga 4.68 -8.16 -4.56", "F -1.02 -4.09 -0.18"]}, "run_times": ["the ground state of a slab in VASP, in PBEsol and then r²SCAN and then HSE06, with its answer to a field (136 atoms): 3,136 s on 16 vCPUs (Intel Xeon).", "a core hole of a slab in VASP, in PBEsol and then r²SCAN and then HSE06, 10 runs (136 atoms): 1,944 to 2,765 s each on 16 vCPUs (AMD EPYC, Intel Xeon)."]}